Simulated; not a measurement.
{"formula": "In2TeSe2", "space_group": "C2/m", "property": "Seebeck coefficient against doping and temperature", "of": {"carriers": "holes"}, "method": {"name": "Boltzmann equation at a constant relaxation time, on r²SCAN's bands with spin–orbit coupling and without rVV10", "program": "The DFT code and BoltzTraP2 26.3.1", "known_error": "In our tests on 18 doped crystals with gaps under 1 eV in r²SCAN, it missed 76 measured coefficients by 24 μV/K in the median, and nine in ten by under 100. Our checks add no k-points between the lines that a note describes, so a value can occasionally be off by several times what they show, above all where many bands cross near an edge, as in a supercell."}, "notes": ["Each mass is that of one parabolic band with as many holes and the same conductivity or Seebeck coefficient. Those are of the holes alone, and count the undoped crystal's own among them. The Seebeck mass is null where no such band was found.", "While one sign of carrier conducts, the coefficient depends on how the relaxation time changes with energy, and not on its length. The second set of values has scattering in proportion to the density of states, which in doped crystals missed measurements by more, nearly always falling short, and sometimes had the wrong sign.", "The highest power factor is sought among the dopings of 10¹⁷ to 10²¹ per cm³ that give the coefficient the carriers' own sign, and leave the Fermi level within 0.5 eV of the gap.", "Doping only moves the Fermi level in the static crystal's bands, which is crude at 10²¹ per cm³. Phonon drag and polarons are left out, and whether the crystal can be so doped or so heated isn't calculated.", "The remaining notes are on the crystal's structure and ground state.", "Without spin–orbit coupling, a narrow gap in r²SCAN+rVV10 of a compound of Sb, Te, Hg or Tl can be too wide as well as too narrow."], "caution": "Some of these results are doubtful; see the notes after them.", "values": {"net_doping_per_cm3": [1e+18, 1e+19, 1e+20, 1e+21], "seebeck_coefficient_microvolt_per_K": {"300 K": [535, 337, 140, -3], "600 K": [560, 389, 191, 24], "900 K": [-53, 354, 228, 61]}, "seebeck_coefficient_with_scattering_by_density_of_states_microvolt_per_K": {"300 K": [525, 328, 133, -60], "600 K": [489, 373, 173, -39], "900 K": [-154, 286, 198, -6]}, "seebeck_coefficient_by_axis_microvolt_per_K": {"best conducting": {"300 K": [535, 337, 140, -14], "600 K": [569, 388, 188, 9], "900 K": [74, 373, 222, 46]}, "second": {"300 K": [540, 342, 146, 46], "600 K": [536, 405, 209, 87], "900 K": [-247, 313, 262, 116]}, "third": {"300 K": [482, 286, 125, null], "600 K": [null, 459, 300, null], "900 K": [-553, null, 369, 191]}}, "conductivity_over_relaxation_time_1e18_per_ohm_m_s": {"300 K": [0.05, 0.5, 4.9, 21], "600 K": [0.045, 0.44, 4.2, 20], "900 K": [0.19, 0.39, 3.3, 18]}, "conductivity_over_relaxation_time_by_axis_1e18_per_ohm_m_s": {"best conducting": {"300 K": [0.14, 1.4, 13, 53], "600 K": [0.12, 1.2, 11, 49], "900 K": [0.4, 1.0, 8.9, 44]}, "second": {"300 K": [0.012, 0.12, 1.2, 7.6], "600 K": [0.012, 0.11, 1.1, 7.9], "900 K": [0.083, 0.12, 0.96, 7.5]}, "third": {"300 K": [0.00091, 0.0086, 0.06, null], "600 K": [0.0014, 0.008, 0.08, null], "900 K": [0.07, 0.028, 0.12, 1.9]}}, "undoped_seebeck_coefficient_microvolt_per_K": {"600 K": -232, "900 K": -172}, "undoped_seebeck_coefficient_with_scattering_by_density_of_states_microvolt_per_K": {"600 K": -437, "900 K": -229}, "undoped_seebeck_coefficient_by_axis_microvolt_per_K": {"best conducting": {"600 K": -54, "900 K": -48}, "second": {"600 K": -499, "900 K": -337}, "third": {"600 K": -719, "900 K": -551}}, "undoped_conductivity_over_relaxation_time_1e18_per_ohm_m_s": {"600 K": 0.013, "900 K": 0.19}, "undoped_conductivity_over_relaxation_time_by_axis_1e18_per_ohm_m_s": {"best conducting": {"600 K": 0.026, "900 K": 0.4}, "second": {"600 K": 0.0064, "900 K": 0.094}, "third": {"600 K": 0.0059, "900 K": 0.088}}, "undoped_carriers_of_each_sign_per_cm3": {"600 K": 9.7e+16, "900 K": 2e+18}, "fermi_level_below_the_valence_band_top_eV": {"300 K": [-0.1, -0.04, 0.04, 0.27], "600 K": [-0.25, -0.13, 0.0, 0.24], "900 K": [-0.35, -0.24, -0.05, 0.21]}, "conductivity_mass_in_electron_masses": {"300 K": [0.56, 0.56, 0.58, 1.4], "600 K": [0.64, 0.64, 0.67, 1.4], "900 K": [0.8, 0.8, 0.85, 1.6]}, "seebeck_mass_in_electron_masses": {"300 K": [1.4, 1.4, 1.2, null], "600 K": [1.0, 1.0, 0.95, 0.4], "900 K": [0.92, 0.92, 0.88, 0.69]}, "highest_power_factor_over_relaxation_time_1e10_W_per_m_K2_s": {"300 K": 10, "600 K": 15, "900 K": 18}, "doping_at_that_power_factor_per_cm3": {"300 K": 7e+19, "600 K": 1e+20, "900 K": 2e+20}, "seebeck_coefficient_at_that_power_factor_microvolt_per_K": {"300 K": 172, "600 K": 184, "900 K": 186}, "gap_of_these_bands_eV": 0.67}, "structure": {"cell": {"a": 20.822, "b": 4.094, "c": 6.855, "beta": 93.17}, "sites": [["In", "4i", 0.1149, 0, 0.4701], ["In", "4i", 0.3468, 0, 0.9632], ["Te", "4i", 0.2291, 0, 0.2601], ["Se", "4i", 0.0944, 0, 0.8339], ["Se", "4i", 0.4425, 0, 0.7037]], "relaxed_in": "r²SCAN+rVV10", "starting_structure": "a calculated one from the Alexandria database"}, "ground_state": {"method": "r²SCAN+rVV10", "program": "dft", "energy_above_hull_meV_per_atom": 43, "magnetic_order": "none"}, "notes_on_the_results": {"notes": ["The undoped crystal's own electrons and holes change the coefficient by 10 μV/K or more up to 10¹⁸ per cm³ at 600 K and up to 10¹⁹ at 900 K, and the second set's often at heavier doping and lower temperature too. Those values, of which some even have their sign reversed, hang on the gap, and on giving electrons and holes the same relaxation time. r²SCAN usually makes a gap too narrow. HSE06 gives these bands a gap of 0.91 eV.", "The bands have a gap of 0.67 eV, against a gap of 0.64 eV without spin–orbit coupling.", "Within 0.3 eV of their top, the valence bands have maxima at the zone-boundary point k = (1, 0, 0) (one valley). Here k is in the reciprocal axes of the conventional cell. Valleys with a barrier of under 15 meV between them count as one. Where two bands cross, the interpolation can make the crossing look like a valley.", "The sums count the calculated bands' states within 1.2 eV of the band edges, with BoltzTraP2's limit on the Fermi function's argument (fd._FD_XMAX) set to 60. For the second set, our script finds the mean squared velocity at each energy in bins of 0.005 meV, on up to eight randomly shifted k-meshes.", "BoltzTraP2 interpolated the bands from 1,343 k-points that symmetry leaves distinct, and misses further points near the edges by about 1 meV. The crystal's lattice planes lie up to 10.4 Å apart, so each k-point near a band edge was put on a line of 16 across the zone, at right angles to those planes. As a check, the sums were repeated with lines of half as many, and with a Fourier series that is smoother from one line to the next, each time with other random shifts. That changes the given tables of Seebeck coefficients and conductivities by 5% or less, with a coefficient's size taken as at least 86 μV/K and at most 500. Any that it changes by over 5%, or doesn't give, is null, as is an axis's coefficient wherever its conductivity is. So is any mass or power factor that rests on one, or itself changes by over 10%, or whose best doping isn't settled.", "The undoped values hang on the gap, and the coefficient above all on the assumption that electrons and holes have the same relaxation time. At 600 K they hold only for a perfect crystal, since a real one's defects can outnumber so few carriers. At 300 K so few carriers cross the gap that they aren't given.", "The values without an axis are for grains of all orientations side by side. In so low a symmetry the axes are the conductivity's principal ones, which are found anew at each doping and temperature. It can conduct under 5% as well along the third as it does at best, so the coefficient there is of little use, and a few carriers of the other sign can set it.", "The remaining notes are on the crystal's structure and ground state.", "Another structure of this formula, one built by analogy with a form of Ga₂TeSe₂, in space group I4_1md, lies 34 meV per atom below the crystal."]}, "run_times": {"this_property": ["r²SCAN single point, 2 runs (10 atoms): 11 s (36 k-points) and 20 s (144 k-points) on 4 vCPUs (AMD EPYC).", "r²SCAN single point with band energies (10 atoms, 100 k-points, bands at 130 k-points): 12 s on 16 vCPUs (AMD EPYC).", "r²SCAN single point with band energies, 2 runs (10 atoms, 100 k-points): 18 s (bands at 21 k-points) and 18 s (bands at 10 k-points) on 4 vCPUs (AMD EPYC).", "r²SCAN+SOC single point with band energies, 4 runs (10 atoms, 60 k-points): from 23 s (bands at 30 k-points) to 51 s (bands at 136 k-points) on 16 vCPUs (AMD EPYC), summing to 2.4 min.", "r²SCAN+SOC single point with band energies, 5 runs (10 atoms, 60 k-points): from 81 s to 3.8 min (both of those: bands at 206 k-points) on 16 vCPUs (Intel Xeon), summing to 13 min.", "BoltzTraP2, band interpolation and Boltzmann transport, 3 runs (10 atoms, 8 bands): from 52 s to 94 s (both of those: 1,343 irreducible k-points) on 4 vCPUs (AMD EPYC), summing to 3.3 min.", "BoltzTraP2, band interpolation and search for valleys (10 atoms, 8 bands, 316 irreducible k-points): 8 s on 4 vCPUs (AMD EPYC).", "Together these used 4.5 vCPU-hours."]}}